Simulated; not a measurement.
{"formula": "Cu3PSe4", "space_group": "Pmn2_1", "property": "point defect", "of": {"defect": "Zn on Cu's site", "site": ["Cu", "2a", 0, 0.1539, 0]}, "method": {"name": "HSE06 supercell at one k-point, with the atoms held where r²SCAN left them after a search in PBEsol, and corrected for its size", "program": "VASP 6.6.1, with our DFT code for the band gap and the permittivities, our DFT code for the step to the valence-band top, and pydefect 0.10.1 for the correction", "known_error": "Twenty donors' levels were 0.13 eV from measured ones on average, but the eight deeper than 0.1 eV were 0.3 off and the worst 1.2. Any check of this hybrid's levels against measurement, here or in the notes, used r²SCAN's step from the supercell's highest filled level to the valence-band top. None was repeated with the hybrid's own step, which is used here. That step is calculated in our DFT code, and is taken to be the same in VASP."}, "notes": ["Only the nearest neighbours are listed, so longer bonds may be left out.", "The remaining notes are on the crystal's structure and ground state.", "r²SCAN puts Cu's and Ag's filled d levels too high, so such a compound's gap is typically 0.6 to 1.1 eV too narrow, and can close."], "caution": "Some of these results are doubtful; see the notes after them.", "values": {"host_band_gap_eV": 1.06, "stable_charges": [1, 0], "further_charges_may_be_stable": true, "transition_levels": [{"charges": "+1/0", "above_valence_band_eV": null, "below_conduction_band_eV": null}]}, "structure": {"cell": {"a": 7.675, "b": 6.668, "c": 6.377}, "sites": [["Cu", "2a", 0, 0.1539, 0], ["Cu", "4b", 0.2465, 0.3242, 0.4897], ["P", "2a", 0, 0.8275, 0.4989], ["Se", "2a", 0, 0.1453, 0.623], ["Se", "2a", 0, 0.8214, 0.1423], ["Se", "4b", 0.2427, 0.6639, 0.6168]], "relaxed_in": "r²SCAN", "starting_structure": "a measured one from the Crystallography Open Database"}, "ground_state": {"method": "r²SCAN", "program": "our DFT code", "energy_above_hull_meV_per_atom": 0, "magnetic_order": "none"}, "notes_on_the_results": {"notes": ["Charges from +1 to −1 were calculated, in a supercell of 64 atoms whose images lie 12.0 Å apart. There, at one mean-value k-point, away from Γ, VASP relaxed nine defect structures with PBEsol, and then, with r²SCAN, the best at each charge that the defect held. A relaxation stops, often at its first step in the second functional, once it is predicted to gain under 4 meV more in the first or 8 meV in the second, and that gain is counted. One that runs out of steps may have up to 50 meV left. The size correction (after Kumagai and Oba) uses a static permittivity of 12.3 to 13.1 by axis, from our DFT code's perturbation theory with r²SCAN. That functional gives this crystal a direct gap of only 0.34 eV, so the permittivity is a rough one, from a coarse k-mesh that avoids the points of high symmetry. Of two sites it is on the one that is lowest at a charge of +1, by 0.01 eV in PBEsol. Its other charges were started only there, and on another site its levels may differ.", "VASP then ran HSE06 on three of the defect's structures and on the perfect cell, with the atoms held. Those are the states that were stable in r²SCAN or might become so, and the hybrid hasn't tested any other charge. The valence-band top is the perfect cell's highest level, moved by HSE06's own step from its k-point to the true top, and the gap of 1.1 eV is HSE06's by our DFT code. The step from the perfect cell's highest filled level to the valence-band top is 0.21 eV, by two HSE06 runs in our DFT code on r²SCAN's structures: the perfect supercell at its one k-point, and the crystal's own cell on a k-mesh. Having only one k-point shifts that level, usually downwards through the exact exchange, and counting the step from it cancels that error.", "A carrier is widely spread in the hybrid. In so small a cell its exchange with itself and the size correction then make its level too deep, so that isn't settled.", "A charge of −1 isn't counted, since its last carriers may belong to the host, and stay near the defect only in so small a cell. But it may be a real state of the defect.", "As the Fermi level rises through the gap, the defect's charge seems to go from +1 to 0, then −1. (+1/0) isn't settled, and came out 0.97 eV above the valence-band top and 0.09 eV below the conduction-band bottom. (0/−1) isn't settled, and came out 0.99 eV above the valence-band top and 0.07 eV below the conduction-band bottom.", "Counting from the valence-band top, the study from r²SCAN's energies, in the same gap, has (+1/−1) at 0.86 eV. Not all of that study's levels are settled.", "At a charge of +1, it has 4 Se at 2.45 to 2.52 Å, where Cu had 4 Se at 2.40 to 2.44 Å. At a charge of 0, with one unpaired electron and 59% of the atoms' spin on two P and four Se, it has 4 Se at 2.42 to 2.48 Å, where Cu had 4 Se at 2.40 to 2.44 Å. At a charge of −1, it has 4 Se at 2.38 to 2.46 Å, where Cu had 4 Se at 2.40 to 2.44 Å.", "At a charge of 0 a carrier has a wide orbital, which in so small a cell gains up to 0.10 eV too much by exchange with itself, so it may be bound that much less.", "Not every starting structure settled in the search for a distortion that traps an electron at a charge of +1, so a lower state at a charge of 0 may have been missed."]}, "run_times": {"this_property": ["Our DFT code, r²SCAN single point (16 atoms, 36 k-points): 10 s on 4 vCPUs (AMD EPYC).", "Our DFT code, HSE06 single point with band energies (16 atoms, 54 k-points, bands at 3 k-points): 4.8 min on 16 vCPUs (AMD EPYC).", "Our DFT code, r²SCAN single point with band energies (16 atoms, 64 k-points, bands at 4 k-points): 28 s on 4 vCPUs (AMD EPYC).", "Our DFT code, r²SCAN DFPT permittivity and Born charges with their ground state (16 atoms, 36 k-points): 5.7 min on 16 vCPUs (AMD EPYC).", "Our DFT code, r²SCAN DFPT Γ-point phonons with their ground state (16 atoms, 36 k-points): 51 min on 16 vCPUs (AMD EPYC).", "pydefect, finite-size charge corrections, 10 runs: 2 to 3 s each on 4 vCPUs (AMD EPYC), summing to 23 s.", "Our DFT code, HSE06 single point of the perfect supercell for the step to the valence-band top (64 atoms, 1 k-point): 22 s on 16 vCPUs (Intel Xeon).", "Our DFT code, HSE06 single point with band edges for the step to the valence-band top (16 atoms, 64 k-points): 30 s on 16 vCPUs (Intel Xeon).", "Its runs, timed or not, include those on the perfect crystal, and the semilocal search for the defect's structures."]}}